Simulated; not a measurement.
{"formula": "Cs2Mn3Cl8", "space_group": "C2/m", "property": "effective masses", "method": {"name": "r²SCAN+U+rVV10 without spin–orbit coupling or phonons, as the bare bands' conductivity masses, averaged over each edge's carriers at 300 K", "program": "The DFT code and BoltzTraP2 26.3.1"}, "notes": ["A carrier's mass is the harmonic mean over directions.", "The distance to the next band is the least at one k-point, among the states within 0.1 eV of the edge.", "The moments are held in their order, which a real crystal may have lost at 300 K. Another order, even of nearly the same energy, can halve or double a heavy mass.", "Values are capped at 50 mₑ. A heavier mass is only rough, and the interpolation's noise can make it far too light.", "These masses can depend strongly on the U, and with the same U two codes differed by a quarter in one of our tests. Real carriers in such a crystal may hop as small polarons, which are left out.", "The remaining notes are on the crystal's structure and ground state.", "In our tests on five chlorides and bromides, the gap in r²SCAN with a U was up to 1.5 eV too narrow.", "r²SCAN+U+rVV10 can choose the wrong magnetic order, or give one to a crystal that really has none."], "caution": "Some of these results are doubtful; see the notes after them.", "values": {"electron_mass_mₑ": 0.56, "electron_masses_by_direction_mₑ": {"along b": 0.46, "at 14° from a": 0.62, "at 14° from the normal to the ab plane": 0.64}, "electron_density_of_states_mass_mₑ": 0.54, "effective_density_of_conduction_states_at_300_K_per_cm3": 9.9e+18, "distance_to_the_next_conduction_band_of_its_spin_eV": 0.24, "hole_mass_mₑ": 17, "hole_masses_by_direction_mₑ": {"along c": 6.2, "along b": "over 50", "normal to the bc plane": "over 50"}, "hole_density_of_states_mass_mₑ": 8.8, "effective_density_of_valence_states_at_300_K_per_cm3": 6.5e+20, "distance_to_the_next_valence_band_of_its_spin_eV": 0.07}, "structure": {"cell": {"a": 16.378, "b": 7.595, "c": 6.577, "beta": 106.64}, "sites": [["Cs", "4i", 0.2617, 0, 0.8284], ["Mn", "2a", 0, 0, 0], ["Mn", "4h", 0, 0.2601, 0.5], ["Cl", "4i", 0.0898, 0, 0.3937], ["Cl", "4i", 0.4009, 0, 0.5446], ["Cl", "8j", 0.0861, 0.2323, 0.8829]], "relaxed_in": "r²SCAN+U+rVV10 (U = 1.7 eV on Mn)", "starting_structure": "a calculated one from the Alexandria database"}, "ground_state": {"method": "r²SCAN+U+rVV10", "program": "dft", "energy_above_hull_meV_per_atom": 65, "magnetic_order": "antiferromagnetic"}, "notes_on_the_results": {"notes": ["Holes: 6.19 mₑ along c, 100 along b and 300 normal to the bc plane, with a harmonic mean of 17.2. Their density-of-states mass, with all bands and valleys, is 8.78 mₑ. At the edge's own wavevector, the next band of its spin lies 0.36 eV lower. Among the states within 0.1 eV of the edge, that vertical distance falls to about 0.07 eV.", "The magnetic cell is twice as large as the crystal's primitive cell. That folds the bands, so the next band can be the same one, brought from another wavevector."], "on_the_method": {"known_error": "We have no test on magnets or on bands as narrow as its holes', whose masses depend strongly on the functional and the U, and whose real carriers often hop as small polarons."}}, "run_times": {"this_property": ["r²SCAN+U+rVV10 single point with band energies, 7 runs (26 atoms, 64 k-points, spin-polarised): from 76 s to 3.8 min (both of those: bands at 160 k-points) on 16 vCPUs, summing to 15 min.", "BoltzTraP2, band interpolation and Boltzmann transport (26 atoms, 16 bands, 357 irreducible k-points): 6 s on 4 vCPUs (AMD EPYC).", "Together these used 3.9 vCPU-hours."]}}